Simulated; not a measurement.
{"title": "Selective deposition: binding and first reactions of HexSH [hexanethiol] on bare W(110)", "notation": "A star marks what is bound to the surface.", "series": [{"series": "Selective deposition: HexSH [hexanethiol] on each surface", "what_changes": "the surface"}, {"series": "Selective deposition: each inhibitor on bare W(110)", "what_changes": "the inhibitor"}], "method": {"slab": "The slab was cut from the bulk crystal, with 4 atomic layers. The lowest 2 are held at the bulk's places. For this record DFT relaxed all but the 32 held atoms of the slab's 64 (W₆₄), in a periodic cell of 10.95 by 10.95 Å at 109° (1.13 nm²) that is 30 Å high.", "dft": "Plane-wave PAW DFT, with a cutoff of 510 eV (around which the plane waves fade out), a 3×3 mesh of k-points centred on Γ, Gaussian smearing of 0.2 eV and a dipole correction. Each gas is one molecule in a box, at the same cutoff. Structures were converged on r²SCAN+rVV10's own forces, to 0.03 eV/Å unless a doubt says otherwise, by our optimiser, in which a learned potential only chooses the next point. Each energy is then a single point with a search for lower electronic states, magnetic ones included. The values in optB88-vdW, rev-vdW-DF2 and RPBE are such single points on r²SCAN+rVV10's structures, and not those methods' own minima or saddles. RPBE has no dispersion term, so can put a state that dispersion binds, as it does a large adsorbed molecule, far too high.", "search_for_poses": "Poses of the whole molecule were proposed by the learned potential PET-MAD-S 1.6.0 and another learned potential, from 240 starts and by brief heating. DFT relaxed 6 of the lowest. The bound state is the lowest that stayed whole, of those and of the reactions' own starts, and a lower one may exist.", "search_for_reactions": "The sorts of reaction were chosen by rule, from the molecule's groups and the face's sites. Each was searched with the potential PET-MAD (PET-MAD-S 1.6, learned from r²SCAN without spin), with D3(BJ) added, from many docked starts at a few sites of each kind and from the lowest poses, by climbing from half-made bonds and by driving them. DFT followed the likeliest paths of the likeliest sorts, going by their tops and by how firmly their products are held. A product is its own path's, and a lower one may lie at another site. A saddle has a negative curvature in DFT, and was followed down on both sides. No barrier was searched for between the gas, the bound state and a path's own start. A lower path, or another reaction altogether, may exist.", "warnings": "The optimiser's points go through the program's interface for dynamics, which can warn of a trajectory's energy whenever the search jumps to an unrelated structure. A real change of electronic state at a given structure shows against its single point, and is then listed as a doubt.", "states": "All of these are r²SCAN+rVV10's, unless a key names another method. An atom's number is its place in the cell, and a bonded neighbour is any atom within about 1.3 times the sum of the covalent radii, which at a saddle can be a mere contact. Energies count from the surface before the step, with any arriving gas far away. An imaginary wavenumber is from DFT's curvature along a direction that the optimiser's model gave, so its size is a lower limit. Where a molecule has no bound empty level, its LUMO is a state of its box. A d band's centre is taken from 10 eV below the Fermi level to 5 eV above. The dipole is the whole cell's, and is positive where its positive end is on top. Positions are those of the molecule and the atoms that hold it, with the vacuum along +z."}, "known_errors": ["This method's transition states missed our check against measurements: r²SCAN+rVV10 put 18 of 19, mostly of small molecules on silicon and metals, lower against the gas than experiments do, and was off by 0.38 eV on average (76% of their mean size, or 3.7 decades in a rate at 250 °C), and rev-vdW-DF2 by 0.30 eV (59%). A second check judged r²SCAN+rVV10's mean errors by pass marks that we fixed beforehand. Its measurements are mostly of small molecules, and its desorptions mostly of weakly bound ones, near 200 K. The 55 free-energy barriers to desorption from metals were 22% off, mostly too high, which passes, but is no better than guessing one value for all (rev-vdW-DF2 was 30% off, mostly too low, and misses). Without Au and Ag r²SCAN+rVV10's error is 32%, which would miss. The 31 on bare oxides and graphite were 18% off, which passes (rev-vdW-DF2 was 29% off, and misses). The 20 prefactors of desorption were 1.5 decades off, mostly too high, which only just passes, but is no better than guessing one value for all. The 16 free-energy barriers to a first reaction on metals were 26% off, mostly too low, which misses (rev-vdW-DF2 was 26% off, mostly too low, and misses). The 14 free-energy barriers to a layer's decomposition on metals were 51% off, mostly too high, which misses, and is no better than guessing one value for all (rev-vdW-DF2 was 50% off, and misses). The worst was four times too high, in a perfect layer that left its fragments no free site, and 3 more layers gave no value. The 10 chances that a precursor reacts at a collision were 4.2 decades off, too high in 8, which misses, and is no better than guessing one value for all (rev-vdW-DF2 was 4.0 decades off, too high in 8, and misses). About half of those references are our estimates from the dose that saturates a face, whereas the calculation is for its best site. The 12 chances that H₂ or CH₄ reacts at a collision with a metal were 1.6 decades off, too high in 12, which passes (rev-vdW-DF2 was 1.0 decades off, too high in 10, and passes). The 43 full layers' densities were 27% off, which misses. On metals the outcome was right for 42 of 43 molecules that react on heating, and 18 of 27 that leave whole, which misses. Another 5 of its slowest cases hadn't ended. No rate was checked for a precursor of Mo, Ru or Hf, on a native oxide, or for any precursor on a layer.", "In r²SCAN+rVV10, 39 bound states moved by 0.02 eV on average (1% of the binding), and by 0.2 eV at most. The tops of 34 fastest reactions moved by 0.11 eV (11% of the barrier): four were lower by 0.1 to 0.5 eV, and three were higher, the worst by 0.8 and 1.2 eV. Once a slower reaction's top fell by 0.5 eV, which made it the fastest. Both searches share their potentials and their rules for sites, so they can miss the same path.", "Outside the rates, energies are electronic ones, extrapolated to no smearing, with no zero-point, thermal or entropy terms and no spin–orbit coupling. They hold for this slab and coverage, and the slab's size wasn't varied for this case.", "The face is one ideal slab, without steps, defects or impurities other than any that its description names, and it carries one such molecule in each cell.", "These are calculated steps on ideal slabs, and no forecast of whether or where a film grows, even where the methods agree. A rule that we built on such steps called 22 of 50 published cases of selective deposition rightly (44%), where always saying “no selectivity” gets 25."], "binding": {"value": {"quantity": "adsorption energy, which is negative where it binds. With its sign turned it's the barrier to desorption, if none lies in the way of adsorption", "eV": {"r²SCAN+rVV10": -2.35, "optB88-vdW": -2.01, "rev-vdW-DF2": -2.02, "RPBE": -0.66}, "agreement": "The slab's 3 methods with dispersion agree on the sign, and span 0.34 eV, or 14% of r²SCAN+rVV10's value. RPBE, without dispersion, has the same sign as r²SCAN+rVV10."}, "relaxed_poses_above_the_lowest_in_r²SCAN+rVV10_eV": "0.00 (it reacted), 0.01 (it reacted), 1.73, 1.76, 1.78, 1.82. These are the relaxations' own energies, before any search for a lower magnetic state.", "held_by": "2 bonds between its S and the face's W", "shortest_distances_Å": {"its S to the face's W": 2.42}, "states": {"the surface alone": {"bonded_neighbours_Å": {"W49": "10 W at 2.68 to 3.16", "W52": "10 W at 2.68 to 3.16"}, "bader_charges_e": {"W49": -0.06, "W52": -0.06}, "work_function_eV": 4.99, "d_band_centres_from_the_fermi_level_eV": {"W49": -0.2, "W52": -0.2}, "dipole_e_Å": 0.06}, "the free molecule": {"bonded_neighbours_Å": {"S71": "H85 1.34, C70 1.82"}, "bader_charges_e": {"S71": 0.0}, "homo_lumo_gap_eV": {"r²SCAN+rVV10": 5.42}}, "the bound molecule": {"bonded_neighbours_Å": {"W49": "S71 2.42, 10 W at 2.70 to 3.19", "W52": "S71 2.43, 10 W at 2.70 to 3.19", "S71": "H85 1.36, C70 1.84, W49 2.42, W52 2.43"}, "bader_charges_e": {"W49": 0.13, "W52": 0.14, "S71": -0.28, "sum over the atoms from the gas": -0.26}, "work_function_eV": 3.81, "dipole_e_Å": 0.79}}, "vibrations": {"method": "r²SCAN+rVV10, harmonic, with imaginary wavenumbers written as negative", "moving_atoms": "C6H14S", "zero_point_energy_less_the_reactants_eV": 0.01, "wavenumbers_per_cm": [3084, 3075, 3052, 3037, 3029, 3012, 3011, 2993, 2989, 2982, 2980, 2924, 2879, 2415, 1483, 1478, 1473, 1466, 1460, 1448, 1432, 1392, 1384, 1368, 1359, 1324, 1314, 1290, 1268, 1253, 1204, 1180, 1121, 1097, 1081, 1067, 1046, 982, 953, 909, 881, 848, 804, 749, 705, 616, 581, 464, 408, 399, 300, 255, 247, 226, 181, 161, 142, 120, 96, 64, 42, 41, 17]}, "positions_Å": "W49 3.62 5.19 12.71; W52 4.59 2.55 12.70; C65 9.76 0.93 16.36; C66 8.25 0.77 16.34; C67 7.52 2.09 16.52; C68 6.02 1.93 16.73; C69 5.31 3.23 17.12; C70 5.26 4.30 16.04; S71 4.09 3.87 14.68; H72 10.27 -0.01 16.14; H73 10.10 1.28 17.34; H74 10.09 1.66 15.61; H75 7.94 0.06 17.11; H76 7.93 0.31 15.38; H77 7.95 2.62 17.37; H78 7.72 2.72 15.64; H79 5.85 1.20 17.53; H80 5.56 1.50 15.83; H81 5.82 3.67 17.99; H82 4.29 3.01 17.45; H83 4.90 5.26 16.42; H84 6.22 4.46 15.54; H85 3.06 3.54 15.51"}, "reactions": [{"sort": "scission of its S–H bond", "equation": "HexSH → C₆H₁₃S* + H*, by S–H scission", "reacting_bonds": {"where_the_path's_search_began": "with the molecule's H brought to a W atom bonded to ten W, and its S to a W atom bonded to ten W", "bonds_to_break": ["S71–H85"], "pairs_that_the_search_drew_together": ["H85–W62", "S71–W58"]}, "outcome": "No barrier was found along this path. DFT followed it downhill to the reacted state. It starts 0.48 eV below the reactants apart, with the gas's nearest atom 3.8 Å from one of the surface's.", "values": [{"quantity": "reaction energy with all the products on the surface, from the reactants apart", "eV": {"r²SCAN+rVV10": -4.1, "optB88-vdW": -3.53, "rev-vdW-DF2": -3.59, "RPBE": -2.11}, "agreement": "The slab's 3 methods with dispersion agree on the sign, and span 0.57 eV, or 14% of r²SCAN+rVV10's value. RPBE, without dispersion, has the same sign as r²SCAN+rVV10."}], "states": [{"state": "the path's start", "is": "no minimum, but the point from which DFT's free relaxation began, as the potential's search placed it", "energy_eV": -0.48, "lengths_Å": {"S71–H85": 1.35, "H85–W62": 3.76, "S71–W58": 3.96}}, {"state": "the path's end", "is": "a minimum", "energy_eV": -4.1, "lengths_Å": {"S71–H85": 3.4, "H85–W62": 1.9, "S71–W58": 2.43}, "bonded_neighbours_Å": {"W58": "S71 2.43, 10 W at 2.71 to 3.25", "W62": "H85 1.90, S71 2.45, 10 W at 2.72 to 3.18", "S71": "C70 1.85, W63 2.41, W58 2.43, W62 2.45", "H85": "W62 1.90, W50 2.05, W61 2.07"}, "bader_charges_e": {"W58": 0.12, "W62": 0.38, "S71": -0.72, "H85": -0.49, "sum over the atoms from the gas": -1.13}, "work_function_eV": 3.86, "dipole_e_Å": 0.76, "other_bonds_since_the_reactants": "W50–H85, W61–H85, W62–S71 and W63–S71 formed"}], "positions_Å": {"the path's end": "W50 2.75 7.75 12.67; W58 -2.78 7.71 12.68; W61 0.91 5.16 12.66; W62 0.02 7.73 12.72; W63 -0.91 10.37 12.65; C65 0.01 14.07 16.45; C66 0.78 12.80 16.18; C67 0.03 11.53 16.55; C68 0.84 10.27 16.28; C69 0.19 8.95 16.68; C70 -1.25 8.75 16.22; S71 -1.43 8.79 14.38; H72 0.56 14.96 16.11; H73 -0.19 14.19 17.52; H74 -0.95 14.06 15.93; H75 1.76 12.82 16.68; H76 1.03 12.75 15.10; H77 -0.25 11.57 17.61; H78 -0.90 11.51 15.98; H79 1.81 10.34 16.78; H80 1.07 10.24 15.20; H81 0.17 8.87 17.77; H82 0.80 8.12 16.31; H83 -1.64 7.77 16.51; H84 -1.92 9.53 16.58; H85 1.30 6.84 13.80"}}, {"sort": "scission of one of its C–H bonds", "equation": "HexSH → C₆H₁₃S* + H*, by C–H scission", "reacting_bonds": {"where_the_path's_search_began": "at a C bonded to two C and two H, over one W atom", "bonds_to_break": ["C69–H81"], "pairs_that_the_search_drew_together": ["H81–W55", "C69–W55"]}, "outcome": "One saddle was found on the path. The product has a lower form, which a learned potential found and DFT relaxed, and the way to it wasn't calculated. The reaction energy is that form's.", "values": [{"quantity": "barrier, from the bound molecule to the highest saddle", "eV": {"r²SCAN+rVV10": 0.63, "optB88-vdW": 0.78, "rev-vdW-DF2": 0.65, "RPBE": 1.01}, "agreement": "The slab's 3 methods with dispersion span 0.15 eV, or 24% of r²SCAN+rVV10's value."}, {"quantity": "energy of the highest saddle, from the reactants apart", "eV": {"r²SCAN+rVV10": -1.72, "optB88-vdW": -1.23, "rev-vdW-DF2": -1.37, "RPBE": 0.34}, "agreement": "The slab's 3 methods with dispersion agree on the sign, and span 0.49 eV, or 28% of r²SCAN+rVV10's value. RPBE, without dispersion, has the opposite sign to r²SCAN+rVV10."}, {"quantity": "reaction energy with all the products on the surface, from the reactants apart", "eV": {"r²SCAN+rVV10": -2.98, "optB88-vdW": -2.31, "rev-vdW-DF2": -2.47, "RPBE": -0.69}, "agreement": "The slab's 3 methods with dispersion agree on the sign, and span 0.67 eV, or 22% of r²SCAN+rVV10's value. RPBE, without dispersion, has the same sign as r²SCAN+rVV10."}], "states": [{"state": "the saddle", "is": "a saddle", "energy_eV": -1.72, "lengths_Å": {"C69–H81": 1.62, "H81–W55": 1.83, "C69–W55": 2.48}, "imaginary_wavenumber_per_cm": 1024, "bonded_neighbours_Å": {"W55": "H81 1.83, C69 2.48, 10 W at 2.70 to 3.21", "C69": "H82 1.09, C70 1.49, C68 1.53, W55 2.48", "H81": "W55 1.83"}, "bader_charges_e": {"W55": 0.27, "C69": -0.18, "H81": -0.23, "sum over the atoms from the gas": -0.7}, "work_function_eV": 3.75, "dipole_e_Å": 0.83, "other_bonds_since_the_reactants": "W50–S71 and W54–S71 formed"}, {"state": "the settled product", "bonded_neighbours_Å": {"W55": "C69 2.29, 10 W at 2.72 to 3.23", "C69": "H82 1.15, C70 1.53, C68 1.54, W55 2.29, W51 2.60", "H81": "W59 1.92, W58 2.03, W63 2.03"}, "bader_charges_e": {"W55": 0.27, "C69": -0.32, "H81": -0.51}, "work_function_eV": 3.81, "dipole_e_Å": 0.8}]}], "other_sorts_that_were_searched": [{"sort": "scission of its C–S bond", "equation": "HexSH → SH* + C₆H₁₃*", "outcome": "The potential ranked it behind those above, so DFT didn't follow it."}], "rates": {"about": "Rates are by transition-state theory, from each named method's energies on r²SCAN+rVV10's structures, with a value for each temperature. The spread is the range of the methods' logarithms. rev-vdW-DF2 and optB88-vdW are close kin, so their agreement shows little. Gases are ideal, with their translation, rigid rotation, symmetry number and spin. Calculated vibrations are r²SCAN+rVV10's harmonic ones, of the whole molecule and of the surface's light atoms that it engages. A small imaginary one counts as real, and any under 50 cm⁻¹ is raised to that. Estimated vibrations come from a rule of ours, which turns a gas's rigid motions into soft vibrations and is fitted to calculated ones, so their prefactors are only typical ones. On 919 calculated states, most of them outside that fit, it misses the free energy's thermal part by 12% on average (about 13-fold in a rate at 280 °C), and by far more with bulky ligands, so it's shifted to match a like calculated state where there is one. Every site is taken to cover 0.2 nm², to match the calculated one, to ignore its neighbours and to trap each molecule that strikes it while it's empty. Desorption follows from that by detailed balance. “At once” marks a constant over kT/h, about 10¹³ s⁻¹, where this theory fails and no spread is given. A reaction's rate is how fast an unreacted site is converted for good, if that were its only reaction. A product can fall back until its by-product leaves, or until a further step uses it up, which is assumed to take a second. Only the time that a site spends unreacted is counted, so a rate can exceed that step's. A reaction with no barrier, whose product lies below the bound molecule, is taken straight from the gas, with no wait as that molecule, so its rate is an upper limit. An H atom that splits off an arriving molecule on a metal is assumed not to return. The rate includes the wait for a molecule, so it can't exceed the collisions, and methods that all reach that limit may still differ on the barrier. Tunnelling, other conformers and a weakly bound molecule's free gliding are left out, so the spread isn't the whole error. These are single steps on an ideal face, and not rates of growth.", "celsius": [150, 250, 350, 450], "gas_pressure_Pa": 10, "log10_collisions_with_a_site_per_second": [4.4, 4.3, 4.3, 4.3], "the_whole_molecule": {"vibrations": "calculated", "entropy_of_adsorption_J_per_mol_K_at_250_C_and_1_bar": -208, "desorption": {"log10_prefactor_per_second_at_250_C": 19.0, "arrhenius_activation_energy_eV_at_250_C": {"r²SCAN+rVV10": 2.29, "rev-vdW-DF2": 1.96, "optB88-vdW": 1.95}, "log10_rate_constant_per_second": {"r²SCAN+rVV10": [-8.3, -3.1, 0.4, 3.0], "rev-vdW-DF2": [-4.4, 0.1, 3.1, 5.3], "optB88-vdW": [-4.3, 0.2, 3.2, 5.3], "spread": [4.0, 3.3, 2.8, 2.3]}}, "log10_share_of_sites_taken_if_it_did_not_react": {"r²SCAN+rVV10": [0.0, 0.0, 0.0, 0.0], "rev-vdW-DF2": [0.0, 0.0, 0.0, -1.1], "optB88-vdW": [0.0, 0.0, 0.0, -1.1], "spread": [0.0, 0.0, 0.0, 1.1]}}, "reactions": [{"equation": "HexSH → C₆H₁₃S* + H*, by S–H scission", "note": "No barrier was found on the path to its product, so its rate is an upper limit.", "vibrations": "calculated", "log10_chance_that_a_colliding_molecule_reacts_before_it_leaves": {"r²SCAN+rVV10": [0.0, 0.0, 0.0, 0.0], "rev-vdW-DF2": [0.0, 0.0, 0.0, 0.0], "optB88-vdW": [0.0, 0.0, 0.0, 0.0], "spread": [0.0, 0.0, 0.0, 0.0]}, "log10_rate_per_site_per_second_if_it_were_the_only_reaction": {"r²SCAN+rVV10": [4.4, 4.3, 4.3, 4.3], "rev-vdW-DF2": [4.4, 4.3, 4.3, 4.3], "optB88-vdW": [4.4, 4.3, 4.3, 4.3], "spread": [0.0, 0.0, 0.0, 0.0]}}, {"equation": "HexSH → C₆H₁₃S* + H*, by C–H scission", "vibrations": "calculated and estimated", "over_its_transition_state_from_the_bound_molecule": {"log10_prefactor_per_second_at_250_C": 12.9, "log10_rate_constant_per_second": {"r²SCAN+rVV10": [5.9, 7.2, 8.2, 8.8], "rev-vdW-DF2": [5.6, 7.0, 8.0, 8.7], "optB88-vdW": [4.2, 5.8, 7.0, 7.8], "spread": [1.7, 1.4, 1.2, 1.0]}}, "log10_rate_per_site_per_second_if_it_were_the_only_reaction": {"r²SCAN+rVV10": [4.4, 4.3, 4.3, 4.3], "rev-vdW-DF2": [4.3, 4.3, 4.3, 4.3], "optB88-vdW": [4.0, 4.3, 4.3, 4.3], "spread": [0.4, 0.0, 0.0, 0.0]}}]}, "run_times": ["placing of the adsorbate's starts, by geometry alone: 4 s on 4 vCPUs (Intel Xeon).", "relaxations with a learned potential, and not DFT, 2 runs (85 atoms): 1 to 37 s each on one shared H100.", "anneals by molecular dynamics, and relaxations with a learned potential, and not DFT, 3 runs (85 atoms): 42 to 61 s each on one shared H100.", "search for poses with the learned potential PET-MAD-S 1.6.0 and D3 (85 atoms): 716 s on 16 vCPUs (AMD EPYC).", "r²SCAN+rVV10 relaxation, with the learned potential PET-MAD choosing the steps, 9 runs (64 to 85 atoms): 95 to 561 s each on 16 vCPUs (AMD EPYC).", "r²SCAN+rVV10 single point, with a search for lower electronic states, 9 runs (64 to 85 atoms): 592 to 1,096 s each on 16 vCPUs (AMD EPYC, Intel Xeon).", "r²SCAN+rVV10 relaxation of a molecule in the DFT code, with the learned potential PET-MAD choosing the steps (21 atoms): 25 s on 8 vCPUs (AMD EPYC).", "r²SCAN+rVV10 single point of a molecule in the DFT code, with a search for lower electronic states (21 atoms): 30 s on 8 vCPUs (AMD EPYC).", "search for the step's paths with the learned potential PET-MAD and D3(BJ), 3 runs (85 atoms): 1,473 to 2,077 s each on 16 vCPUs (AMD EPYC).", "r²SCAN+rVV10 search for saddles and their ends in the DFT code, with the learned potential PET-MAD choosing the steps, 2 runs (85 atoms): 908 to 3,264 s each on 16 vCPUs (AMD EPYC).", "rev-vdW-DF2 single point of a molecule in the DFT code, with a search for lower electronic states (21 atoms): 24 s on 8 vCPUs (AMD EPYC).", "optB88-vdW single point of a molecule in the DFT code, with a search for lower electronic states (21 atoms): 24 s on 8 vCPUs (AMD EPYC).", "RPBE single point of a molecule in the DFT code, with a search for lower electronic states (21 atoms): 14 s on 8 vCPUs (AMD EPYC).", "rev-vdW-DF2 single point, with a search for lower electronic states, 4 runs (64 to 85 atoms): 276 to 476 s each on 16 vCPUs (AMD EPYC).", "optB88-vdW single point, with a search for lower electronic states, 4 runs (64 to 85 atoms): 305 to 436 s each on 16 vCPUs (AMD EPYC).", "RPBE single point, with a search for lower electronic states, 4 runs (64 to 85 atoms): 356 to 557 s each on 16 vCPUs (AMD EPYC).", "rev-vdW-DF2 single points on 3 structures in the DFT code, with a search for lower electronic states (85 atoms): 1,251 s on 16 vCPUs (AMD EPYC).", "optB88-vdW single points on 3 structures in the DFT code, with a search for lower electronic states (85 atoms): 1,477 s on 16 vCPUs (AMD EPYC).", "RPBE single points on 3 structures in the DFT code, with a search for lower electronic states (85 atoms): 1,179 s on 16 vCPUs (AMD EPYC).", "r²SCAN+rVV10 force constants by finite differences in the DFT code, 4 runs (85 atoms): 3,328 to 4,543 s each on 16 vCPUs (AMD EPYC).", "r²SCAN+rVV10 force constants by finite differences in the DFT code (21 atoms): 573 s on 8 vCPUs (AMD EPYC)."]}